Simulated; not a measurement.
{"formula": "EuSeO3", "space_group": "Pnma", "property": "orbital make-up of the electronic states", "method": {"name": "r²SCAN, with Löwdin's projections of the states", "program": "our DFT code", "known_error": "In our tests on 61 crystals, our DFT code and VASP agreed within 0.05 eV on a centre and 1 point on a share nine times in ten, but another choice of orbitals often changes a share by 10 to 60% of itself, and typically moves a centre by 0.1 eV, or by 0.3 for an early metal's d and 0.7 for a metal's p."}, "notes": ["Our DFT code projects the states on free atoms' orbitals, made orthogonal by Löwdin's method, and our own script averages over energy, so counts and shares are approximate.", "A shell's centre is the mean energy of the middle 80% of its filled states, over all its element's atoms, and its marks are the means around their 10% and 90% points. Its count includes its share of the bonds, so a formally empty shell has one too.", "What a shell has below the lowest energy that is counted, as in the 2s bands of N, O and F, is left out, so its count can be short.", "Energies are from the valence-band top, and states are counted down to −12 eV. A shell may have gaps between its marks, so its centre is a mean and needn't be a level. Weight in a distant band can pull a mark far out, and the centre too.", "The shares of the highest filled and the lowest empty state are means over any states that are degenerate with them. Those within 0.3 eV can differ, since a flatter band nearby can outweigh that state.", "The rest of the states lies in shells that aren't named, such as most elements' outer s, or in no orbital, as between the atoms. Most metals' empty p shells aren't projected on, so their neighbours' counts and shares take in part of that weight.", "The d shell of Eu is wide enough to take in part of the neighbours' states, so its weight in the filled states can be too high.", "These states are calculated without spin–orbit coupling, which would split Eu 4f and Se 4p.", "The remaining notes are on the crystal's structure and ground state.", "r²SCAN can make the volume of a compound of divalent Eu 5% too small.", "r²SCAN puts europium's filled 4f states too high, so the real gap may be much wider than r²SCAN's.", "r²SCAN can choose the wrong magnetic order, or give one to a crystal that really has none."], "values": {"filled_shells": {"Eu 5d": {"electrons_per_atom": 0.8, "centre_eV": -6.59, "lower_mark_eV": -9.5, "upper_mark_eV": -4.5}, "Eu 4f": {"electrons_per_atom": 6.9, "centre_eV": -0.18, "lower_mark_eV": -0.3, "upper_mark_eV": -0.1}, "Se 4p": {"electrons_per_atom": 2.1, "centre_eV": -8.49, "lower_mark_eV": -9.6, "upper_mark_eV": -4.7}, "O 2p": {"electrons_per_atom": 4.7, "centre_eV": -6.18, "lower_mark_eV": -9.1, "upper_mark_eV": -4.6}}, "shares_within_0.3_eV_of_the_valence_band_top_percent": {"Eu 4f": 98, "O 2p": 1, "Se 4p": 1}, "shares_within_0.3_eV_of_the_conduction_band_bottom_percent": {"Se 4p": 39, "O 2p": 26, "Eu 4f": 12, "Eu 5d": 9, "the rest": 14}, "shares_of_the_highest_filled_state_percent": {"Eu 4f": 97, "O 2p": 3}, "shares_of_the_lowest_empty_state_percent": {"Eu 4f": 33, "Se 4p": 29, "O 2p": 19, "Eu 5d": 8, "the rest": 11}, "other_spins_edge_below_the_valence_band_top_eV": 4.03, "other_spins_edge_above_the_conduction_band_bottom_eV": 0.07, "top_and_bottom_have_opposite_spins": false}, "structure": {"cell": {"a": 12.367, "b": 5.418, "c": 4.441}, "sites": [["Eu", "4c", 0.1492, 0.25, 0.0367], ["Se", "4c", 0.4226, 0.25, 0.0035], ["O", "4c", 0.4438, 0.25, 0.624], ["O", "8d", 0.1665, 0.5097, 0.5404]], "relaxed_in": "r²SCAN", "starting_structure": "a calculated one from the Open Quantum Materials Database"}, "ground_state": {"method": "r²SCAN", "program": "our DFT code", "energy_above_hull_meV_per_atom": 39, "magnetic_order": "ferromagnetic"}, "run_times": {"this_property": ["Our DFT code, r²SCAN single point with density of states (20 atoms, 126 k-points, 650-point k-mesh for the density of states, spin-polarised): 1.8 min on 16 vCPUs (Intel Xeon)."]}}